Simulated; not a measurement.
{"formula": "ScHf2Ir3", "space_group": "P4/mmm", "property": "plasma frequency and Fermi velocity", "method": {"name": "r²SCAN", "program": "The DFT code and BoltzTraP2 26.3.1", "known_error": "In our tests on 28 metals, its plasma frequencies missed the measured ones by 13% in the median and were mostly too high, most of all in the magnets Fe and FeSn, at 1.7 and 2.6 times the measured."}, "notes": ["BoltzTraP2 interpolated the bands from 8514 irreducible k-points. The sums over the Fermi surface are at 300 K, without spin–orbit coupling. The plasma frequency is Drude's, unscreened. All electrons are taken to have one mean free path λ, which isn't calculated. Correlations that make electrons heavier are left out."], "structure": {"cell": {"a": 3.109, "c": 10.623}, "sites": [["Sc", "1a", 0, 0, 0], ["Hf", "2g", 0, 0, 0.3296], ["Ir", "1d", 0.5, 0.5, 0.5], ["Ir", "2h", 0.5, 0.5, 0.1676]], "relaxed_in": "r²SCAN", "starting_structure": "a calculated one from the Alexandria database"}, "values": {"plasma_frequency_eV": 4.96, "rms_fermi_velocity_1e5_m_per_s": 5.59, "resistivity_times_mean_free_path_1e-16_ohm_m2": 12.6, "lowest_plasma_frequency_eV": 3.54, "highest_plasma_frequency_eV": 6.97, "resistivity_times_mean_free_path_along_best_axis_1e-16_ohm_m2": 7.09, "resistivity_times_mean_free_path_along_worst_axis_1e-16_ohm_m2": 20.6}, "ground_state": {"method": "r²SCAN", "program": "dft", "energy_above_hull_meV_per_atom": 54, "magnetic_order": "none"}, "notes_on_the_results": {"notes": ["The plasma frequency is 3.54 eV in the ab plane and 6.97 along c, with a root mean square of 4.96. On their own k-mesh, these sums have 0.51 states per eV and atom at the Fermi level.", "The resistivity times λ is 20.6 × 10⁻¹⁶ Ω m² in the ab plane and 7.09 along c, with a harmonic mean of 12.6."]}, "run_times": {"this_property": ["r²SCAN single point with band energies, 7 runs (6 atoms, 486 k-points): from 23 s (bands at 84 k-points) to 46 s (bands at 320 k-points) on 4 vCPUs (Intel Xeon), summing to 4.1 min.", "r²SCAN single point with band energies, 10 runs (6 atoms, 486 k-points): from 9 s to 52 s (both of those: bands at 1,419 k-points) on 16 vCPUs, summing to 3.4 min.", "BoltzTraP2, band interpolation and Boltzmann transport, 5 runs (6 atoms, 9 bands): from 13 s (84 irreducible k-points) to 1.9 min (3,157 irreducible k-points) on 4 vCPUs (AMD EPYC), summing to 3.0 min.", "BoltzTraP2, band interpolation and Boltzmann transport (6 atoms, 9 bands, 8,514 irreducible k-points): 6.5 min on 32 vCPUs (AMD EPYC).", "Together these used 4.8 vCPU-hours."]}}